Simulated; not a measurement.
{"formula": "Zn4P6N12S", "space_group": "I-43m", "property": "Pockels effect", "method": {"name": "r²SCAN perturbation theory for χ⁽²⁾, the Raman tensors, the Born charges and the vibrations at Γ, in a clamped cell at 0 K and at low optical frequency", "program": "The DFT code, with our own scripts for combining those by Veithen, Gonze and Ghosez's formula", "known_error": "In our tests on ten bulk crystals with gaps over 1.5 eV in r²SCAN, a main entry was typically 16% from the measured one and 0.6 to 1.3 times it, but three or four times off against films of AlN and GaN, and other entries were rougher."}, "notes": ["r is in Voigt's notation, with x, y and z along a, b and c. Symmetry gives the entries that aren't listed, and all change sign in the inverted crystal.", "Each largest value is over all polarisations of the light and directions of the field. The field's sense, which isn't given, is the one that makes r positive, and its parts' signs follow that.", "A field E changes the refractive index n by −n³rE/2.", "A direction in square brackets is a lattice vector's.", "The remaining notes are on the crystal's structure and ground state.", "The gap in r²SCAN is typically 20 to 30% too narrow, by our tests."], "structure": {"cell": {"a": 8.176}, "sites": [["Zn", "8c", 0.1658, 0.1658, 0.1658], ["P", "12d", 0.25, 0.5, 0], ["N", "24g", 0.1401, 0.1401, 0.41], ["S", "2a", 0, 0, 0]], "relaxed_in": "r²SCAN", "starting_structure": "a calculated one from the Materials Project"}, "values": {"largest_r_pm_per_V": 0.94, "largest_n3r_pm_per_V": 8.12, "largest_n3r_over_the_permittivity_along_the_field_pm_per_V": 1.0, "of_the_largest_r": {"light_polarised": "along [111]", "field": "along [111]", "electrons_part_pm_per_V": 0.78, "ions_part_pm_per_V": 0.15, "clamped_permittivity_along_the_field": 8.08, "vibrations_that_give_most": [{"frequency_cm-1": 200, "part_pm_per_V": -0.18, "kinetic_energy": "49% on Zn, 31% on N and 20% on P"}, {"frequency_cm-1": 441, "part_pm_per_V": 0.11, "kinetic_energy": "86% on N and 12% on P"}, {"frequency_cm-1": 564, "part_pm_per_V": 0.1, "kinetic_energy": "52% on P and 47% on N"}]}, "r_pm_per_V": {"r41": -0.81}, "electrons_parts_pm_per_V": {"r41": -0.68}, "ions_parts_pm_per_V": {"r41": -0.13}, "refractive_index": 2.055}, "ground_state": {"method": "r²SCAN", "program": "dft", "energy_above_hull_meV_per_atom": 0, "magnetic_order": "none"}, "notes_on_the_results": {"notes": ["The electrons' response keeps r²SCAN's own gap, which is about 4.8 eV on its k-mesh, though a mesh can miss the band edges. The cell is clamped, as above its acoustic resonances, so the part that a piezoelectric strain adds is left out.", "The product n³r is largest for about the same light and field as r.", "The ratio of n³r to the clamped permittivity along the field is largest for about the same light and field as r."]}, "run_times": {"this_property": ["r²SCAN DFPT Raman tensors and χ⁽²⁾ with their ground state (23 atoms, 3×3×3 k-mesh, further k-points of its own for the field's response): 56 s on 16 vCPUs (AMD EPYC).", "r²SCAN DFPT Γ-point phonons, permittivity and Born charges with their ground state (23 atoms, 32 k-points, further k-points of its own for the field's response): 43 s on 16 vCPUs (AMD EPYC).", "Together these used 26 vCPU-minutes."]}}